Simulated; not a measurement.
{"formula": "Ba3Al4O9", "space_group": "P-1", "property": "doping limits", "method": {"name": "r²SCAN supercells of the charged native defects, at one k-point, corrected for their size, and set against HSE06's band edges", "program": "VASP 6.6.1, with our DFT code for the band edges and the permittivity, and pydefect 0.10.1 for the correction", "known_error": "Where two crystals' limits differed by 0.75 eV or more, the one with the lower value had reached the higher measured carrier density in 26 of 26 p-type pairs, mostly against three oxides, and 36 of 47 n-type ones, and in wide gaps the limits can be too hopeful by 0.7 eV or more."}, "notes": ["The limits are from vacancies of Ba, Al and O; interstitial Ba, Al and O; the antisites O on Ba, O on Al, Ba on O, Al on O and Al on Ba. Of the sites of Al and O, only three each were calculated. Net charges are in brackets, with any spin. With its electrons paired, each is taken at its usual charges, or, if it has none, at growing charges of both signs, up to one that is too great for it, and beyond 4 only as far as its ions' full charges lead. Unpaired electrons are tried where one of those states has a level for them. A listed state needn't be the defect's stable one anywhere in the gap, and at a high charge may include carriers that the host traps beside it. The supercell has 96 atoms, and its images lie 12.1 Å apart. There, at one mean-value k-point, away from Γ, VASP relaxed 132 defect structures with PBEsol, and then, with r²SCAN, each defect's best at each charge that it held. A relaxation stops, often at its first step in the second functional, once it is predicted to gain under 4 meV more in the first or 8 meV in the second, and that gain is counted. One that runs out of steps may have up to 50 meV left. The size correction (after Kumagai and Oba) uses a static permittivity of 8.7 to 10.1 by axis.", "A limit is the Fermi level at which the first of these native defects costs nothing, and says nothing of whether a dopant dissolves or is shallow.", "The remaining notes are on the crystal's structure and ground state.", "The gap in r²SCAN is typically 20 to 30% too narrow, by our tests."], "caution": "Some of these results are doubtful; see the notes after them.", "values": {"host_band_gap_eV": 5.42, "p_type_limit_above_valence_band_eV": 0.84, "n_type_limit_below_conduction_band_eV": -0.29, "growth_for_these_limits": "the best for each doping", "are_only_lower_bounds": true}, "structure": {"cell": {"a": 6.934, "b": 8.154, "c": 9.764, "alpha": 85.05, "beta": 73.61, "gamma": 73.7}, "sites": [["Ba", "2i", 0.0485, 0.0545, 0.1945], ["Ba", "2i", 0.1764, 0.5607, 0.1523], ["Ba", "2i", 0.3032, 0.2176, 0.4627], ["Al", "2i", 0.2607, 0.7221, 0.433], ["Al", "2i", 0.3338, 0.5581, 0.7323], ["Al", "2i", 0.414, 0.1848, 0.8057], ["Al", "2i", 0.4339, 0.8225, 0.9112], ["O", "2i", 0.0386, 0.7902, 0.371], ["O", "2i", 0.2044, 0.6995, 0.6196], ["O", "2i", 0.2317, 0.382, 0.7913], ["O", "2i", 0.2809, 0.0292, 0.8796], ["O", "2i", 0.2953, 0.6813, 0.8825], ["O", "2i", 0.3101, 0.2308, 0.1939], ["O", "2i", 0.3985, 0.5183, 0.3546], ["O", "2i", 0.4162, 0.7982, 0.0947], ["O", "2i", 0.4236, 0.8656, 0.3731]], "relaxed_in": "r²SCAN", "starting_structure": "a guess, made by putting other elements into another crystal's structure, and relaxing or resizing it with learned potentials"}, "ground_state": {"method": "r²SCAN", "program": "our DFT code", "energy_above_hull_meV_per_atom": 0, "magnetic_order": "none"}, "notes_on_the_results": {"notes": ["Aligned by the mean electrostatic potential, HSE06's valence-band top lies 0.78 eV below r²SCAN's, and its conduction-band bottom 0.24 eV above r²SCAN's, whose gap is 4.40 eV with the supercell's settings. The chemical potentials are bounded by the crystal's competing phases, calculated in our DFT code with r²SCAN at 0 K, and by O₂ at 1000 K and 1 bar, with free energies from CODATA and the NIST-JANAF tables. Any lower form of its own formula is ignored.", "p-type limit: 0.84 eV, counted from the valence-band top into the gap. With the Fermi level there, the O vacancy (2+) costs nothing. This is in the growth that favours p-type doping most, with chemical potentials, counted from the elements at 0 K, of −4.58 eV for Ba, −7.18 eV for Al and −1.10 eV for O, in equilibrium with O₂ gas at 1000 K and 1 bar and solid Ba₄Al₂O₇ from the Materials Project.", "In that growth, with the Fermi level at the valence-band top, the formation energies, in the order in which the donors would pin it, are −1.69 eV for the O vacancy (2+), −1.26 eV for interstitial Ba (2+), −1.70 eV for Ba on O (4+), −0.10 eV for interstitial Al (3+), 1.10 eV for Al on O (5+), 1.24 eV for Ba on O (3+, spin 1/2), 1.79 eV for Al on O (4+, spin 1/2), 3.80 eV for Al on O (3+), 1.47 eV for Al on Ba (+), 3.30 eV for interstitial Al (2+, spin 1/2), 3.55 eV for O on Al (2+, spin 1/2), 4.02 eV for Ba on O (2+), 2.11 eV for the O vacancy (+, spin 1/2), 7.15 eV for Al on O (2+, spin 1/2), 4.65 eV for O on Al (+), 5.31 eV for O on Ba (+, spin 1/2) and 10.41 eV for Al on O (+). Around the O vacancy (2+), its nearest Al (at first 1.74 Å away) moves about 0.9 Å outwards.", "n-type limit: −0.29 eV, counted from the conduction-band bottom into the gap, and so inside the band. Only with the Fermi level there would interstitial O (2−) cost nothing. In a gap this wide, the error in that edge leaves it open whether n-type doping is hindered. This is in the growth that favours n-type doping most, with chemical potentials, counted from the elements at 0 K, of −0.17 eV for Ba, −0.39 eV for Al and −5.59 eV for O, in equilibrium with solid Ba₄Al₅ from the Materials Project and solid Ba₇Al₁₀ from the Materials Project.", "In that growth, with the Fermi level at the conduction-band bottom, the formation energies, in the order in which the acceptors would pin it, are 0.58 eV for interstitial O (2−), 1.18 eV for the Ba vacancy (2−), 2.22 eV for the Al vacancy (3−), 3.56 eV for O on Ba (4−), 5.66 eV for O on Al (5−), 4.01 eV for Al on O (3−), 6.96 eV for O on Al (4−, spin 1/2), 5.49 eV for O on Ba (3−, spin 1/2), 3.74 eV for Al on O (2−, spin 1/2), 7.67 eV for O on Al (3−), 5.16 eV for the Al vacancy (2−, spin 1/2), 3.38 eV for interstitial O (−, spin 1/2), 7.35 eV for O on Ba (2−), 4.33 eV for Al on O (−), 10.20 eV for O on Al (2−, spin 1/2), 5.21 eV for Ba on O (−, spin 3/2), 11.21 eV for O on Ba (−, spin 1/2) and 13.38 eV for O on Al (−). Where a defect costs more at a greater charge, by these energies it never takes that charge with the Fermi level in the gap. For the Ba vacancy (−) and a lower form of O on Al (5−) there is only a rough estimate from PBEsol, by which each would pin the Fermi level later. Interstitial O (2−) has 1 Al at 1.76 Å and 2 Ba at 2.57 Å, and one Al atom has moved 0.8 Å towards it.", "HSE06 often falls short in a gap this wide. DD-RSH-CAM, a hybrid whose exact exchange follows the crystal's screening in r²SCAN, puts the band edges 7.5 eV apart, by our DFT code and without spin–orbit coupling. In oxides that is often 0.5 eV or more too wide. With its edges in place of HSE06's, the same defects would give a p-type limit of 2.31 eV and an n-type limit of 0.29 eV. In our tests on four oxides and nitrides, published n-type limits lay within about 0.2 eV of DD-RSH-CAM's, and three p-type ones between the two hybrids'.", "O on Ba (2+) and O on Al (3+) are left out, since each doesn't hold that charge here, and takes electrons from the valence band or from distant atoms. Ba on O (2−) is left out, since it doesn't hold that charge here, and gives electrons to the conduction band or to distant atoms. Whether a defect holds a charge was tested only in PBEsol or r²SCAN, so a state that is left out might be held with the Fermi level between r²SCAN's band edge and HSE06's. The n-type limit lies beyond r²SCAN's own band edge, so such a state could pin the Fermi level sooner. One of the runs for O on Ba (4−) gave no usable energy, so a cheaper form may have been missed.", "A self-trapped electron in the perfect crystal, which isn't counted here, costs nothing with the Fermi level perhaps 0.26 eV below the conduction-band bottom, so by this method it pins the Fermi level there first."]}, "run_times": {"this_property": ["Our DFT code, r²SCAN single point (32 atoms, 24 k-points): 9 s on 16 vCPUs (AMD EPYC).", "Our DFT code, HSE06 single point with band energies (32 atoms, 12 k-points, bands at 1 k-point): 2.8 min on 16 vCPUs (AMD EPYC).", "Our DFT code, r²SCAN single point with band energies (32 atoms, 48 k-points, bands at 4 k-points): 15 s on 16 vCPUs (AMD EPYC).", "Our DFT code, r²SCAN DFPT Γ-point phonons, permittivity and Born charges with their ground state (32 atoms, 24 k-points, further k-points of its own for the field's response): 89 s on 16 vCPUs (AMD EPYC).", "pydefect, finite-size charge corrections, 166 runs: 2 to 4 s each on 4 vCPUs, summing to 7.0 min.", "Our DFT code, r²SCAN DFPT permittivity and Born charges with their ground state (32 atoms, 24 k-points, further k-points of its own for the field's response): 42 s on 16 vCPUs (AMD EPYC).", "Our DFT code, RPA@r²SCAN dielectric matrix at one q-point with its ground state (32 atoms, 2 k-points, 2,121 empty bands, 100 eV screening cutoff): 2.3 min on 16 vCPUs (AMD EPYC).", "Our DFT code, DD-RSH-CAM single point (32 atoms, 12 k-points): 2.2 min on 16 vCPUs (AMD EPYC).", "Our DFT code, DD-RSH-CAM's screened stand-in single point with band energies (32 atoms, 12 k-points, bands at 1 k-point): 3.2 min on 16 vCPUs (AMD EPYC).", "Its runs, timed or not, include those on the perfect crystal, and any on an element, but not those behind its hull of competing phases."]}}